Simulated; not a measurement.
{"formula": "BaAgSb2", "space_group": "P4/nmm", "property": "electric field gradients and quadrupole couplings", "method": {"name": "r²SCAN+rVV10", "program": "dft", "known_error": "In our tests on 74 crystals, 83 quadrupole couplings of various elements lay typically 10% from the measured ones, and within 25% four times in five, though small ones can be far off."}, "notes": ["The gradients are for atoms at rest. Vzz is the tensor's principal value of largest size. A coupling is the size of eQVzz/h, for the isotope's tabulated quadrupole moment Q (Stone, IAEA, INDC(NDS)-0833, 2021). A site's number counts its element's sites in the structure's order.", "Spin–orbit coupling is left out, which can move the gradients at and beside Sb. In our tests it moved some heavy elements' by next to nothing, and Bi's in Bi₂Se₃ by over half."], "caution": "Some of these results are doubtful; see the notes after them.", "values": {"sites": {"Ba": {"Vzz_1e21_V_per_m2": -0.73, "asymmetry": 0.0, "isotope": "137Ba", "quadrupole_coupling_size_MHz": 4.17, "highest_NQR_line_MHz": 2.09}, "Ag": {"Vzz_1e21_V_per_m2": 0.41, "asymmetry": 0.0}, "Sb1": {"Vzz_1e21_V_per_m2": -44.7, "asymmetry": 0.0, "Vzz_axis": "along c", "isotope": "121Sb", "quadrupole_coupling_size_MHz": 587, "highest_NQR_line_MHz": 176}, "Sb2": {"Vzz_1e21_V_per_m2": -5.9, "asymmetry": 0.0, "Vzz_axis": "along c", "isotope": "121Sb", "quadrupole_coupling_size_MHz": 77.5, "highest_NQR_line_MHz": 23.3}}}, "structure": {"origin_choice": 2, "cell": {"a": 4.455, "c": 12.29}, "sites": [["Ba", "2c", 0.25, 0.25, 0.2618], ["Ag", "2a", 0.75, 0.25, 0], ["Sb", "2b", 0.75, 0.25, 0.5], ["Sb", "2c", 0.25, 0.25, 0.8616]], "relaxed_in": "r²SCAN+rVV10", "starting_structure": "a calculated one from the Alexandria database"}, "ground_state": {"method": "r²SCAN+rVV10", "program": "dft", "energy_above_hull_meV_per_atom": 87, "magnetic_order": "none"}, "notes_on_the_results": {"notes": ["By Löwdin's projections, Sb1's p orbital along the axis of Vzz holds 1.42 electrons, and the two across it 0.97 each on average; Sb2's p orbital along the axis of Vzz holds 1.36 electrons, and the two across it 1.27 each on average. These counts move charge from anions to cations, so they compare only between sites with like neighbours, and to about 0.03 electron. In our tests such counts followed large changes of a gradient, but not always those of about 10%.", "At Ba and Ag, a coarser mesh of k-points may change the gradient by up to a quarter, or by 0.04 × 10²¹ V/m² where it is small."]}, "run_times": {"this_property": ["r²SCAN+rVV10 single point with electric field gradients, 2 runs (8 atoms): 7 s (768 k-points) and 32 s (1,620 k-points) on 16 vCPUs.", "r²SCAN+rVV10 single point (8 atoms, 384 k-points): 39 s on 4 vCPUs (Intel Xeon).", "Together these used 13 vCPU-minutes."]}}